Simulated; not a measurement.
{"formula": "Bi2O3", "space_group": "Pccn", "property": "large polarons", "method": {"name": "r²SCAN, by Fröhlich's model and Feynman's solution of it, from the band masses, the Born charges and the vibrations at Γ", "program": "dft", "known_error": "In our tests on six simple semiconductors and halides, the electrons' coupling lay within 20% of the value that follows from measurements in five (listed by Devreese, arXiv:cond-mat/0004497) and was half of it in CuCl (whose measured phonon we took from memory), and holes, edges of d or f bands and compounds of Pb, Bi or Po weren't tested."}, "notes": ["Spin–orbit coupling is left out. Where the edge is made of the p, d or f levels of Bi, it can change a mass severalfold, and the other values change with the mass.", "Masses are in electron masses, at the polar phonons' energy from each band edge, and α is the Fröhlich coupling. The model leaves out short-range forces, which can trap a carrier whatever its α."], "values": {"electron_frohlich_coupling": 2.4, "electron_polaron_binding_meV": 99, "electron_polaron_mass_m_e": 0.97, "hole_frohlich_coupling": 3.29, "hole_polaron_binding_meV": 138, "hole_polaron_mass_m_e": 2.7, "mean_longitudinal_polar_phonon_meV": 40}, "structure": {"cell": {"a": 5.118, "b": 12.688, "c": 5.601}, "sites": [["Bi", "8e", 0.0418, 0.1261, 0.1823], ["O", "4c", 0.25, 0.25, 0.4902], ["O", "8e", 0.1255, 0.0575, 0.8342]], "relaxed_in": "r²SCAN", "starting_structure": "a measured one from the Crystallography Open Database"}, "ground_state": {"method": "r²SCAN", "program": "dft", "energy_above_hull_meV_per_atom": 0, "magnetic_order": "none"}, "notes_on_the_results": {"notes": ["ε∞ is 5.13 and ε₀ is 31.1, and 1/ε∞ − 1/ε₀, as a mean over directions, is 0.156. The longitudinal polar modes that screen most lie between 13 and 75 meV. One mean stands for them only roughly.", "Electrons, at Γ: the conductivity mass is 0.58, and α uses ⟨√m⟩² = 0.60. Summed over the polar modes, α is 2.40, and with a mean phonon of 40 meV the length √(ħ/2mω) is 12.6 Å. The polaron is bound by 99.0 meV, and its mass is 0.97.", "Holes, at Γ: the conductivity mass is 0.96, and α uses ⟨√m⟩² = 1.2. Summed over the polar modes, α is 3.29, and with a mean phonon of 40 meV the length √(ħ/2mω) is 9.0 Å. The polaron is bound by 138 meV, and its mass is 2.7. With the band's anisotropy, the coupling is taken to add to the polaron's mass as α = 4.28 would in a round band. By direction and band, the masses run from about 0.44 to 3.7 or more, so one mass stands for them only roughly.", "The remaining notes are on the crystal's structure and ground state.", "Without spin–orbit coupling, a wide gap in r²SCAN of an oxide of Bi is typically within about 10% of the measured edge of absorption."]}, "run_times": {"this_property": ["r²SCAN DFPT Γ-point phonons, permittivity and Born charges with their ground state (20 atoms, 48 k-points, 192-point k-mesh for the field's response in a reduced basis): 14 min on 16 vCPUs (AMD EPYC).", "r²SCAN single point with band energies (20 atoms, 24 k-points, bands at 56 k-points): 10 s on 16 vCPUs (AMD EPYC).", "Together these used 3.7 vCPU-hours."]}}